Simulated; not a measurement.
{"formula": "As2Se3", "space_group": "P2_1/m", "property": "surface energy and band edges", "of": {"face": "(2 0 1)", "termination": "half a plane of As16Se18, with 3 Se at 0.31 Å beneath it as cut"}, "method": {"name": "r²SCAN+rVV10 on a slab", "program": "dft", "known_error": "In our r²SCAN tests on ten faces, ionisation energies were 0.8 eV too low on average and up to 1.7 (MgO and ZnO), and seven faces' affinities 0.4 eV off on average and up to 1.2; the surface energy is untested."}, "notes": ["Layers, chains or molecules can stay where the learned potential left them, with forces under the limit, so the outer atoms' moves are unsure.", "The cut leaves half of one plane on each side, and a face that ends in a whole plane can have very different values.", "The cut breaks 10.1 As–Se (2.47 to 2.88 Å) bonds per nm², for the two new faces together.", "The slab is bare and stoichiometric. A learned potential (PET-OMat) chose its cut and starting positions, from which r²SCAN+rVV10 relaxed it, with its middle held. A reconstruction may have been missed."], "caution": "Some of these results are doubtful; see the notes after them.", "structure": {"cell": {"a": 6.52, "b": 15.192, "c": 9.899, "beta": 102.83}, "sites": [["As", "2e", 0.3797, 0.25, 0.2232], ["As", "2e", 0.5867, 0.25, 0.8049], ["As", "4f", 0.0931, 0.1317, 0.8226], ["As", "4f", 0.1026, 0.6186, 0.7974], ["As", "4f", 0.4092, 0.5146, 0.1784], ["Se", "2a", 0, 0, 0], ["Se", "2e", 0.192, 0.25, 0.6608], ["Se", "2e", 0.7517, 0.25, 0.3488], ["Se", "2e", 0.981, 0.25, 0.9773], ["Se", "4f", 0.2139, 0.5025, 0.6602], ["Se", "4f", 0.2576, 0.1275, 0.3503], ["Se", "4f", 0.3054, 0.6229, 0.3409], ["Se", "4f", 0.484, 0.1262, 0.9794]], "relaxed_in": "r²SCAN+rVV10", "starting_structure": "a guess, made by putting other elements into another crystal's structure, and relaxing or resizing it with learned potentials", "slab": {"atoms": 240, "thickness_A": 17.0, "surface_cell": {"a": 15.19, "b": 22.18, "gamma": 90.0}}}, "values": {"surface_energy_J_per_m2": 0.33, "ionisation_energy_eV": 5.17, "electron_affinity_eV": 4.44, "gap_at_face_eV": 0.73, "tensile_surface_stress_averaged_over_directions_N_per_m": 0.3, "outer_atoms_move_out_from_slab_middle_A": {"Se": {"least": -0.12, "greatest": 0.02}, "As": {"least": -0.44, "greatest": -0.06}}}, "ground_state": {"method": "r²SCAN+rVV10", "program": "dft", "energy_above_hull_meV_per_atom": 29, "magnetic_order": "none"}, "notes_on_the_results": {"notes": ["Relaxing forms new As–Se bonds of 2.47 Å in place of severed ones.", "It moves As atoms by up to 1.0 Å, so the values are of a face that has rearranged, and may no longer end as it was cut.", "Relaxed in a learned potential, the crystal itself gains a little by distorting, which may have lowered this surface energy by up to 0.02 J/m².", "HSE06 wasn't run on this slab, and so gives no band edges, but it gives the crystal a gap of 1.01 eV.", "The remaining notes are on the crystal's structure and ground state.", "The crystal lies 29 meV per atom above another structure of this formula, a measured one (COD 9011471) in space group P2_1/c.", "At its size, the gap in r²SCAN+rVV10 is typically 20 to 40% too narrow, by our tests, and can be under half the real one."]}, "run_times": {"this_property": ["The learned potential PET-OMat, first guess at the structure, which DFT may not use (40 atoms): 19 s on 4 vCPUs (AMD EPYC).", "The learned potential PET-OMat, screening and relaxations of candidate slabs, 6 runs: from 15 s (at most 128 atoms) to 8.1 min (at most 128 atoms, 12 faces) on 16 vCPUs (AMD EPYC), summing to 25 min.", "r²SCAN+rVV10 relaxation in a fixed cell, 11 runs (cell with vacuum): from 2.8 min (80 atoms, 6 k-points, 7 steps) to 20 min (120 atoms, 12 k-points, 12 steps) on 16 vCPUs (Intel Xeon), summing to 90 min.", "r²SCAN+rVV10 single point, 17 runs: from 57 s (40 atoms, 50 k-points) to 12 min (120 atoms, 27 k-points, cell with vacuum) on 16 vCPUs, summing to 1.8 h.", "r²SCAN+rVV10 single point with band energies, 2 runs (240 atoms, 4 k-points, bands at 9 k-points, cell with vacuum): 12 to 18 min each on 32 vCPUs (Intel Xeon).", "r²SCAN+rVV10 single point with band energies, 3 runs: from 20 s (40 atoms, 16 k-points, bands at 1 k-point) to 13 min (160 atoms, 9 k-points, bands at 14 k-points, cell with vacuum) on 16 vCPUs, summing to 14 min.", "HSE06 single point with band energies (40 atoms, 6 k-points, bands at 5 k-points): 82 s on 32 vCPUs (AMD EPYC).", "Together these used 79 vCPU-hours.", "These runs were for 5 cuts of its faces together."]}}